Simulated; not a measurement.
{"formula": "Cs3Eu(AsO4)2", "space_group": "P2_1/m", "property": "electric field gradients and quadrupole couplings", "method": {"name": "r²SCAN", "program": "dft", "known_error": "In our tests on 74 crystals, none a known magnet or with a U, 83 quadrupole couplings lay typically 10% from the measured ones, but small ones can be far off, and in four salts with nearly degenerate d orbitals Fe's Mössbauer splittings were mostly 1.6 to 3 times too large."}, "notes": ["The gradients are for atoms at rest. Vzz is the tensor's principal value of largest size. A coupling is the size of eQVzz/h, for the isotope's tabulated quadrupole moment Q (Stone, IAEA, INDC(NDS)-0833, 2021). A site's number counts its element's sites in the structure's order.", "Spin–orbit coupling is left out, which can move the gradients at and beside Eu. In our tests it moved some heavy elements' by next to nothing, and Bi's in Bi₂Se₃ by over half.", "The gradients are those of the magnetic state, whose order, uneven filling of the orbitals or slight distortion can give a site a gradient or an asymmetry that the structure's symmetry forbids. Where it makes a site's atoms differ, the largest is given. An NQR line leaves out the hyperfine field of that order, which would split it.", "The remaining notes are on the crystal's structure and ground state.", "r²SCAN puts Eu's filled 4f levels too high, which narrows the gap of a compound of divalent Eu or closes it, and its volume can be 5% too small. It also binds trivalent Eu too weakly, by about 0.6 eV for each Eu atom beyond its usual error, in our test against measurement.", "Beside the open 4f shell of trivalent Ce, Eu or Yb, the gap in r²SCAN usually opens at the 4f levels, and was 4 to 8 times too narrow in our tests on five oxides.", "r²SCAN can choose the wrong magnetic order, or give one to a crystal that really has none."], "caution": "The crystal's structure or ground state is in some doubt; see the notes after the results.", "values": {"sites": {"Cs1": {"Vzz_1e21_V_per_m2": 0.95, "asymmetry": 0.77, "isotope": "133Cs", "quadrupole_coupling_size_MHz": 0.079, "highest_NQR_line_MHz": 0.016}, "Cs2": {"Vzz_1e21_V_per_m2": 2.51, "asymmetry": 0.12, "isotope": "133Cs", "quadrupole_coupling_size_MHz": 0.209, "highest_NQR_line_MHz": 0.045}, "Cs3": {"Vzz_1e21_V_per_m2": 1.34, "asymmetry": 0.4, "isotope": "133Cs", "quadrupole_coupling_size_MHz": 0.111, "highest_NQR_line_MHz": 0.023}, "Eu": {"Vzz_1e21_V_per_m2": null}, "As1": {"Vzz_1e21_V_per_m2": -5.29, "asymmetry": 0.04, "Vzz_axis": "towards a neighbouring O", "isotope": "75As", "quadrupole_coupling_size_MHz": 39.8, "highest_NQR_line_MHz": 19.9}, "As2": {"Vzz_1e21_V_per_m2": -5.15, "asymmetry": 0.06, "Vzz_axis": "towards a neighbouring O", "isotope": "75As", "quadrupole_coupling_size_MHz": 38.7, "highest_NQR_line_MHz": 19.4}, "O1": {"Vzz_1e21_V_per_m2": 12.6, "asymmetry": 0.02, "isotope": "17O", "quadrupole_coupling_size_MHz": 7.81, "highest_NQR_line_MHz": 2.34}, "O2": {"Vzz_1e21_V_per_m2": 12.2, "asymmetry": 0.05, "isotope": "17O", "quadrupole_coupling_size_MHz": 7.54, "highest_NQR_line_MHz": 2.26}, "O3": {"Vzz_1e21_V_per_m2": 12.3, "asymmetry": 0.1, "isotope": "17O", "quadrupole_coupling_size_MHz": 7.6, "highest_NQR_line_MHz": 2.28}, "O4": {"Vzz_1e21_V_per_m2": 12.5, "asymmetry": 0.02, "isotope": "17O", "quadrupole_coupling_size_MHz": 7.77, "highest_NQR_line_MHz": 2.33}, "O5": {"Vzz_1e21_V_per_m2": 12.2, "asymmetry": 0.09, "isotope": "17O", "quadrupole_coupling_size_MHz": 7.54, "highest_NQR_line_MHz": 2.26}, "O6": {"Vzz_1e21_V_per_m2": 12.1, "asymmetry": 0.07, "isotope": "17O", "quadrupole_coupling_size_MHz": 7.51, "highest_NQR_line_MHz": 2.25}}}, "structure": {"cell": {"a": 8.542, "b": 6.066, "c": 10.515, "beta": 89.64}, "sites": [["Cs", "2e", 0.0041, 0.25, 0.2641], ["Cs", "2e", 0.2443, 0.25, 0.9192], ["Cs", "2e", 0.7443, 0.25, 0.5855], ["Eu", "2e", 0.5118, 0.25, 0.2489], ["As", "2e", 0.2771, 0.25, 0.5799], ["As", "2e", 0.7152, 0.25, 0.9124], ["O", "2e", 0.0836, 0.25, 0.5621], ["O", "2e", 0.3632, 0.25, 0.4332], ["O", "2e", 0.6724, 0.25, 0.0707], ["O", "2e", 0.9084, 0.25, 0.8893], ["O", "4f", 0.3335, 0.0212, 0.6614], ["O", "4f", 0.3625, 0.5209, 0.1562]], "relaxed_in": "r²SCAN", "starting_structure": "a guess, made by putting other elements into another crystal's structure, and relaxing or resizing it with learned potentials"}, "ground_state": {"method": "r²SCAN", "program": "dft", "energy_above_hull_meV_per_atom": 0, "magnetic_order": "ferromagnetic", "kind_of_order_is_decided_in_this_method": false}, "notes_on_the_results": {"notes": ["In 10²¹ V/m², Vzz comes out as +5.46 (asymmetry 0.04) at Eu. That isn't given as a value, since the f shell isn't half full, and this calculation can't be relied on for which of its orbitals are filled.", "By Löwdin's projections, As1's p orbital along the axis of Vzz holds 0.67 electrons, and the two across it 0.68 each on average; As2's p orbital along the axis of Vzz holds 0.67 electrons, and the two across it 0.68 each on average. These counts move charge from anions to cations, so they compare only between sites with like neighbours, and to about 0.03 electron. In our tests an imbalance of under 0.2 electron followed the gradient poorly.", "The remaining notes are on the crystal's structure and ground state.", "The crystal's relaxation moved far from the starting structure.", "Its Eu has a moment of about 6 μB, which marks it as trivalent, or nearly so. The real trivalent ion has no moment in its ground state, since its orbital moment, which is left out here, cancels its spin. r²SCAN also puts its one empty majority-spin 4f level at or just above the Fermi level, which closes any real gap or makes it far too narrow.", "The magnetic order is undecided, since the lowest states are too close to rank with confidence.", "The gap depends on the order: in r²SCAN and on the same k-points, another state, with opposed spins and no net moment, has a gap that is 0.09 eV wider."]}, "run_times": {"this_property": ["r²SCAN single point with electric field gradients (28 atoms, 72 k-points, spin-polarised): 89 s on 16 vCPUs (Intel Xeon).", "r²SCAN single point (28 atoms, 72 k-points, spin-polarised): 2.5 min on 16 vCPUs (Intel Xeon).", "Together these used 64 vCPU-minutes."]}}